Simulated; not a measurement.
{"formula": "La3Pd4Sn7", "space_group": "C2/m", "property": "relaxed structure and formation energy", "method": {"name": "r²SCAN", "program": "dft", "known_error": "On alloys and other crystals with few anions or none in our tests, it missed measured formation enthalpies by 0.05 eV per atom and volumes by 1.5% on average. Its competing phases and elements may have used any of our builds. Put on one zero, their energies agreed within 0.13 meV per atom in nine of ten, but about one magnetic run in fifty ended in another state."}, "notes": ["A learned potential took the relaxation's first steps, and DFT finished it. No distortion of lower symmetry was looked for, except any that an order of spins or orbitals brings, so the crystal may be unstable against one.", "The values with spin–orbit coupling rest on a further run, with no atom moved. All the others leave it out.", "The hull is built from a list of measured and predicted phases of these elements, in the same method. Most of those were relaxed by a learned potential and then loosely by DFT, which in a few left the potential's cell as it was.", "In our tests the cohesive energies of 22 transition metals missed by 0.4 eV per atom on average, and a compound carries its elements' errors in proportion.", "The states at the Fermi level are averaged over about 0.1 eV.", "A label such as La1 counts that element's sites, in the structure's order.", "The formation energy is relative to double hcp La, fcc Pd (ferromagnetic in r²SCAN, unlike the real metal; the moments lower that metal by about 10 meV per Pd atom) and grey Sn.", "Our list of phases has no other structure of this formula, so none was compared.", "r²SCAN puts grey tin, the reference for Sn, about 0.1 eV per atom too far below white tin, the metal (against the real difference in Mehl et al., arXiv:2010.07168). So a metal's formation energy can be about 0.1 eV too high for each Sn atom, as our fit to measured intermetallics also finds, with a wide scatter. That changes its energy above the hull only where elemental Sn is a competing phase."], "structure": {"cell": {"a": 17.259, "b": 4.587, "c": 10.263, "beta": 125.29}, "sites": [["La", "2a", 0, 0, 0], ["La", "4i", 0.3243, 0, 0.3233], ["Pd", "4i", 0.131, 0, 0.8666], ["Pd", "4i", 0.3476, 0, 0.7172], ["Sn", "2c", 0, 0, 0.5], ["Sn", "4i", 0.1678, 0, 0.4316], ["Sn", "4i", 0.3154, 0, 0.9447], ["Sn", "4i", 0.4922, 0, 0.2622]], "relaxed_in": "r²SCAN", "before_relaxation": {"source": "a calculated one from the Alexandria database", "space_group": "C2/m", "cell": {"a": 17.379, "b": 4.589, "c": 10.26, "beta": 124.86}, "sites": [["La", "2a", 0, 0, 0], ["La", "4i", 0.3244, 0, 0.3212], ["Pd", "4i", 0.128, 0, 0.8609], ["Pd", "4i", 0.3468, 0, 0.7213], ["Sn", "2c", 0, 0, 0.5], ["Sn", "4i", 0.1685, 0, 0.4332], ["Sn", "4i", 0.3139, 0, 0.9479], ["Sn", "4i", 0.4945, 0, 0.2628]]}}, "values": {"formation_energy_eV_per_atom": -0.78, "energy_above_hull_meV_per_atom": 31, "cohesive_energy_eV_per_atom": 4.42, "band_gap_eV": 0.0, "states_at_fermi_level_per_eV_per_atom": 0.49, "unenhanced_sommerfeld_coefficient_mJ_per_K2_per_mol_of_atoms": 1.16, "density_g_per_cm3": 8.38, "volume_Å3_per_atom": 23.69, "magnetic_order": "none", "formation_energy_with_spin_orbit_eV_per_atom": -0.778, "band_gap_with_spin_orbit_eV": 0.0, "states_at_fermi_level_with_spin_orbit_per_eV_per_atom": 0.49, "dimensions_of_bonding": 3, "is_polar": false, "nearest_neighbours_Å": {"Pd–Sn": 2.65, "La–Pd": 3.25, "La–Sn": 3.3}, "neighbours": {"La1": "6 Pd (2 at 3.25 and 4 at 3.43 Å) and 10 Sn (4 at 3.60, 2 at 3.63 and 4 at 3.69 Å)", "La2": "10 Sn at 3.30 to 3.80 Å and 4 Pd (2 at 3.38 and 2 at 3.58 Å)", "Pd1": "6 Sn at 2.79 to 3.07 Å and 3 La (1 at 3.25 and 2 at 3.38 Å)", "Pd2": "5 Sn at 2.65 to 2.78 Å and 4 La (2 at 3.43 and 2 at 3.58 Å)", "Sn1": "2 Pd at 3.07 Å, 6 Sn (4 at 3.30 and 2 at 3.35 Å) and 4 La at 3.37 Å [cuboctahedron]", "Sn2": "3 Pd (2 at 2.68 and 1 at 2.78 Å), 5 Sn (2 at 3.27, 1 at 3.35 and 2 at 3.37 Å) and 4 La (2 at 3.35, 1 at 3.46 and 1 at 3.63 Å) [distorted cuboctahedron]", "Sn3": "4 Pd (1 at 2.69, 2 at 2.79 and 1 at 2.80 Å), 1 Sn at 2.91 Å and 5 La (2 at 3.31, 2 at 3.69 and 1 at 3.80 Å)", "Sn4": "3 Pd (1 at 2.65 and 2 at 2.88 Å), 5 Sn (1 at 2.91, 2 at 3.30 and 2 at 3.37 Å) and 4 La (1 at 3.30, 1 at 3.54 and 2 at 3.60 Å)"}, "lowest_mixture_of_other_formulas": [{"formula": "La3Pd4Sn6", "space_group": "Pnma", "share_of_atoms": 0.464, "formation_energy_eV_per_atom": -0.867, "structure_is_from": "the Materials Project"}, {"formula": "La2Pd3Sn5", "space_group": "Ibam", "share_of_atoms": 0.357, "formation_energy_eV_per_atom": -0.794, "structure_is_from": "Alexandria"}, {"formula": "LaPdSn3", "space_group": "Cmmm", "share_of_atoms": 0.179, "formation_energy_eV_per_atom": -0.699, "structure_is_from": "OQMD"}], "energy_above_that_mixture_meV_per_atom": 31}, "notes_on_the_results": {"notes": ["The relaxed crystal is itself among the listed phases, one from Alexandria.", "No lower state came from starting with parallel or opposed spins."]}, "run_times": {"relaxation_and_ground_state": ["The learned potential PET-MAD, first guess at the structure, which DFT may not use (14 atoms): 13 s on 4 vCPUs (AMD EPYC).", "r²SCAN single point, 2 runs (14 atoms): 31 s (36 k-points, spin-polarised) and 31 s (96 k-points, light settings) on 4 vCPUs (Intel Xeon).", "r²SCAN single point, 9 runs: from 9 s (14 atoms, 96 k-points, spin-polarised, light settings) to 23 s (28 atoms, 48 k-points, spin-polarised, light settings) on 16 vCPUs, summing to 2.2 min.", "r²SCAN relaxation (14 atoms, 135 k-points, 6 steps): 17 s on 16 vCPUs (AMD EPYC).", "r²SCAN single point with band energies (14 atoms, 135 k-points, bands at 218 k-points): 37 s on 16 vCPUs (Intel Xeon).", "r²SCAN single point with density of states (14 atoms, 81 k-points, 648-point k-mesh for the density of states): 24 s on 16 vCPUs (Intel Xeon).", "r²SCAN+SOC single point with density of states (14 atoms, 81 k-points, 648-point k-mesh for the density of states): 2.0 min on 16 vCPUs (Intel Xeon).", "Together these used 93 vCPU-minutes."]}}